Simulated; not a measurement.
{"formula": "Ta2Pt9In", "space_group": "P4/mmm", "property": "relaxed structure and formation energy", "method": {"name": "r²SCAN", "program": "our DFT code", "known_error": "On alloys and other crystals with few anions or none in our tests, it missed measured formation enthalpies by 0.05 eV per atom and volumes by 1.5% on average. Its competing phases and elements may have used any of our builds. Put on one zero, their energies agreed within 0.13 meV per atom in nine of ten, but about one magnetic run in fifty ended in another state."}, "notes": ["A learned potential took the relaxation's first steps, and DFT finished it. No distortion of lower symmetry was looked for, except any that an order of spins or orbitals brings, so the crystal may be unstable against one.", "The values with spin–orbit coupling rest on a further run, with no atom moved. All the others leave it out. In our tests on six compounds, our DFT code and VASP differed by 0.01 eV per atom on average in the coupling's effect on the formation energy.", "The hull is built from a list of measured and predicted phases of these elements, in the same method. Most of those were relaxed by a learned potential and then loosely by DFT, which in a few left the potential's cell as it was.", "In our tests the cohesive energies of 22 transition metals missed by 0.4 eV per atom on average, and a compound carries its elements' errors in proportion.", "The states at the Fermi level are averaged over about 0.1 eV.", "A label such as Pt1 counts that element's sites, in the structure's order.", "The formation energy is relative to bcc Ta, fcc Pt and tetragonal In.", "Our list of phases has no other structure of this formula, so none was compared."], "structure": {"cell": {"a": 3.981, "c": 12.001}, "sites": [["Ta", "2g", 0, 0, 0.3299], ["Pt", "1c", 0.5, 0.5, 0], ["Pt", "2e", 0, 0.5, 0.5], ["Pt", "2h", 0.5, 0.5, 0.3378], ["Pt", "4i", 0, 0.5, 0.1765], ["In", "1a", 0, 0, 0]], "relaxed_in": "r²SCAN", "before_relaxation": {"source": "a calculated one from the Alexandria database", "space_group": "P4/mmm", "cell": {"a": 4.014, "c": 12.076}, "sites": [["Ta", "2g", 0, 0, 0.3303], ["Pt", "1c", 0.5, 0.5, 0], ["Pt", "2e", 0, 0.5, 0.5], ["Pt", "2h", 0.5, 0.5, 0.3379], ["Pt", "4i", 0, 0.5, 0.1768], ["In", "1a", 0, 0, 0]]}}, "values": {"formation_energy_eV_per_atom": -0.642, "energy_above_hull_meV_per_atom": 53, "cohesive_energy_eV_per_atom": 6.43, "band_gap_eV": 0.0, "states_at_fermi_level_per_eV_per_atom": 0.57, "unenhanced_sommerfeld_coefficient_mJ_per_K2_per_mol_of_atoms": 1.35, "density_g_per_cm3": 19.49, "volume_Å3_per_atom": 15.85, "magnetic_order": "none", "formation_energy_with_spin_orbit_eV_per_atom": -0.621, "band_gap_with_spin_orbit_eV": 0.0, "states_at_fermi_level_with_spin_orbit_per_eV_per_atom": 0.51, "dimensions_of_bonding": 3, "is_polar": false, "nearest_neighbours_Å": {"Ta–Pt": 2.71, "Pt–Pt": 2.78, "Pt–In": 2.81}, "neighbours": {"Ta": "12 Pt (4 at 2.71, 4 at 2.82 and 4 at 2.85 Å) [cuboctahedron]", "Pt1": "4 In at 2.81 Å and 8 Pt at 2.91 Å [cuboctahedron]", "Pt2": "8 Pt (4 at 2.78 and 4 at 2.81 Å) and 4 Ta at 2.85 Å [cuboctahedron]", "Pt3": "8 Pt at 2.78 Å and 4 Ta at 2.82 Å [cuboctahedron]", "Pt4": "2 Ta at 2.71 Å, 8 Pt (2 at 2.78, 4 at 2.81 and 2 at 2.91 Å) and 2 In at 2.91 Å [cuboctahedron]", "In": "12 Pt (4 at 2.81 and 8 at 2.91 Å) [cuboctahedron]"}, "shortest_distances_of_other_pairs_Å": {"Ta–In": 3.96, "Ta–Ta": 3.98, "In–In": 3.98}, "lowest_mixture_of_other_formulas": [{"formula": "TaPt6In", "space_group": "P4/mmm", "share_of_atoms": 0.667, "formation_energy_eV_per_atom": -0.658, "structure_is_from": "Alexandria"}, {"formula": "TaPt3", "space_group": "P2_1/m", "share_of_atoms": 0.333, "formation_energy_eV_per_atom": -0.769, "structure_is_from": "the Materials Project"}], "energy_above_that_mixture_meV_per_atom": 53}, "notes_on_the_results": {"notes": ["No lower state came from starting with parallel or opposed spins."]}, "run_times": {"relaxation_and_ground_state": ["The learned potential PET-MAD, first guess at the structure, which DFT may not use (12 atoms): 15 s on 4 vCPUs (AMD EPYC).", "Our DFT code, r²SCAN single point, 10 runs (12 atoms): from 8 s (243 k-points, light settings) to 25 s (243 k-points, spin-polarised, light settings) on 4 vCPUs, summing to 2.3 min.", "Our DFT code, r²SCAN single point, 4 runs (24 atoms, spin-polarised, light settings): from 10 s (100 k-points) to 27 s (128 k-points) on 16 vCPUs, summing to 79 s.", "Our DFT code, r²SCAN relaxation (12 atoms, 196 k-points, 6 steps): 14 s on 16 vCPUs (Intel Xeon).", "Our DFT code, r²SCAN single point with band energies (12 atoms, 256 k-points, bands at 126 k-points): 20 s on 16 vCPUs (AMD EPYC).", "Our DFT code, r²SCAN single point with density of states (12 atoms, 150 k-points, 1,200-point k-mesh for the density of states): 15 s on 16 vCPUs (Intel Xeon).", "Our DFT code, r²SCAN+SOC single point with density of states (12 atoms, 150 k-points, 1,200-point k-mesh for the density of states): 51 s on 16 vCPUs (Intel Xeon).", "Together these used 58 vCPU-minutes."]}}